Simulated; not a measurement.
{"formula": "Co4Pt5", "space_group": "I4/mmm", "property": "dilute substitutional solute", "of": {"solute": "Sn"}, "method": {"name": "r²SCAN supercell, relaxed in a fixed cell and corrected for its strain", "program": "dft", "known_error": "In pure non-magnetic metals, plain r²SCAN missed 22 measured heats of solution by 0.13 eV on average and up to 0.5, 32 changes of volume by 0.6 Å³ and up to 3.8, with transition metals' the worst, and 18 bindings with a vacancy by 0.07 eV and up to 0.2, and all three heats at saturation were 0.3 to 0.7 eV too high; no compound was checked; no magnet was checked in this functional."}, "notes": ["One atom of Sn took the place of one of Pt or Co in a ferromagnetic supercell of 72 atoms that repeats every 11.0 Å, and the atoms were relaxed in the fixed cell. Each of three unlike sites was calculated.", "An element's sites are numbered in the order in which the structure lists them.", "The values leave out spin–orbit coupling.", "The remaining notes are on the crystal's structure and ground state.", "r²SCAN puts the magnetic metals Cr, Fe and Co too low in energy beside many of their compounds, so one that has been made can seem unstable, most of all where that element is among its competing phases.", "r²SCAN can give a metal moments that are too large, or that the real one lacks, and can choose the wrong order."], "structure": {"cell": {"a": 8.137, "c": 3.7}, "sites": [["Co", "8h", 0.3247, 0.3247, 0], ["Pt", "2a", 0, 0, 0], ["Pt", "8i", 0.3235, 0, 0]], "relaxed_in": "r²SCAN", "starting_structure": "a calculated one from the Alexandria database"}, "values": {"replaces": "Pt", "site": ["Pt", "2a", 0, 0, 0], "heat_of_solution_from_its_element_eV": -0.43, "chemical_potential_of_the_replaced_atom_for_that_heat_from_its_element_eV": -0.18, "heat_of_solution_at_saturation_eV": 0.61, "change_of_volume_Å3_per_solute_atom": 5.2}, "ground_state": {"method": "r²SCAN", "program": "dft", "energy_above_hull_meV_per_atom": 38, "magnetic_order": "ferromagnetic"}, "notes_on_the_results": {"notes": ["Its heat of solution on Pt1 is −0.43 eV, counted from grey Sn (space group Fd-3m), so dissolving it gives off heat. By these energies the host lies above a mixture of other phases, and so can't grow in equilibrium. The conditions that those would set stand in for its growth, with a chemical potential, counted from the element at 0 K, of −0.18 eV for Pt. The heat would be −0.38 eV on Co and −0.17 eV on Pt2. At saturation the heat on Pt1 is 0.61 eV, with chemical potentials, counted from the elements at 0 K, of −1.03 eV for Sn and −0.18 eV for Pt, in equilibrium with solid Co₃Pt from the Materials Project, solid Co₂Pt₃ from Alexandria and solid PtSn from the Materials Project. That heat depends on how stable solid Co₂Pt₃ really is, for which only a predicted structure was used. The higher the heat at saturation, the less dissolves. The host lies 38 meV per atom above its competing phases of other formulas, and is taken as level with them for the chemical potentials, which is a convention: setting them by the host and some of those phases could move a heat by many times that much. r²SCAN puts grey tin about 0.1 eV too low beside the metal, which raises a heat that is counted from it.", "With the Sn on Pt1, relaxing moves the nearest atoms: 4 Pt by 0.01 Å inwards; 8 Co by 0.09 Å outwards. The Sn stays on the site, and as nearest neighbours has 4 Pt at 2.62 Å and 8 Co at 2.83 Å. By the cell's stress and the host's bulk modulus, each atom of Sn would swell the crystal by 5.2 Å³, or 38% of a mean atom's volume. For the fixed cell's strain, 0.01 eV has been taken off its energy there. The solute is set against the supercell relaxed without it, which lies 0.04 eV above the undistorted crystal. The Sn has next to no moment. It changes the crystal's net moment by −1.14 μB.", "On Co the Sn would change the volume by +9.3 Å³, and has 8 Pt at 2.67 to 2.79 Å and 4 Co at 2.77 to 2.87 Å. On Pt2 it would change the volume by +4.0 Å³, and has 6 Pt at 2.65 to 2.89 Å and 6 Co at 2.76 to 2.81 Å.", "No site between the atoms was calculated. Each cell was relaxed again after the Sn had been pushed 0.3 Å off its place, so that no symmetry could hold it. That lowered the cell's energy by 0.03 eV for the lone Sn on Pt1, and the results above are for that form. A lower form may still have been missed. Zero-point motion and the entropy of vibrations are left out."]}, "run_times": {"this_property": ["Choice of a supercell: 2 s on 16 vCPUs (Intel Xeon).", "r²SCAN single point, 7 runs (spin-polarised): from 88 s (9 atoms, 1,152 k-points) to 17 min (72 atoms, 144 k-points) on 16 vCPUs (AMD EPYC), summing to 51 min.", "r²SCAN single point, 2 runs (72 atoms, 144 k-points, spin-polarised): 11 to 14 min each on 32 vCPUs (AMD EPYC).", "r²SCAN relaxation in a fixed cell, 10 runs (72 atoms, 16 k-points, spin-polarised): from 84 s (6 steps) to 12 min (10 steps) on 16 vCPUs (AMD EPYC), summing to 52 min.", "Together these used 41 vCPU-hours.", "Its runs, timed or not, include those on the perfect crystal, but not any shared ones behind its elements' energies and its competing phases."]}}